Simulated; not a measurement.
{"material": "amorphous Sb₂₄As₁₈Se₅₈", "family": "selector and phase-change alloys", "design": {"base": "Se", "second": "As", "second_percent": 18, "third": "Sb", "third_percent": 24, "fourth": null, "fourth_percent": 0}, "nominal_atomic_percent": {"As": 18.0, "Sb": 24.0, "Se": 58.0}, "method": "A learned potential (a NEP) cooled 6 melts of about 100 atoms (starting temperature 1200 K) at 0.7 K/ps, under 0.3 GPa, and another, PET-MAD, annealed them. r²SCAN+rVV10 then relaxed each glass's atoms and volume at 0 K. The melts were cooled under a load, which was chosen to bring six trial glasses near their measured densities. So fast a quench leaves more disorder than a real glass has, and the composition may really crystallise or unmix. VASP then calculated the cells in r²SCAN+rVV10 at one k-point, without spin. A cell counts as relaxed if no force is over 0.15 eV/Å. A learned potential proposes how the ions follow a strain or a field, and directions in which it slides are pinned. That can leave one cell's modulus a fifth too high. The moduli are Voigt's averages, an upper bound. Neighbours are counted within 0.4 Å of the sum of their covalent radii but not across four-membered rings, and their means are over the atoms. The mean bond length averages each kind of bond's median. The formation energy is from the elements' crystals and molecules, whose runs had their own cutoff and k-meshes, with no correction. The electrons' responses are plain r²SCAN's. The spectrum is of independent electrons on a finer mesh, with the empty bands raised by HSE06's shift. Tauc's line is fitted where α is 100,000 to 400,000 per cm. The index is at 1550 nm, from that spectrum alone. The index leaves out the defects' absorption, below the Tauc gap or under 0.25 eV in r²SCAN. A nearly gapless cell's index can be a fifth from the others'.", "check_against_measurements": {"summary": "Against measurements on chalcogenide films and glasses, this method's mean error, and its root-mean-square error in a change, were: density 3% low and 4% (32 cases, and 1 with no value); Young's modulus 14% low and 20% (32 cases); index 7% high and 11% (18 cases); dielectric constant κ 4% high and 24% (8 cases, and 2 with no value); Tauc gap 22% low and 29% (27 cases). Over amorphous materials of all sorts, they were 1% high and 2% for 50 bond lengths, and 1% high and 13% for 53 coordination numbers. Between like materials the Tauc gap did no better than predicting no change. There were too few cases to judge dielectric constant κ. No formation energy or thermal conductivity was compared.", "properties": {"density": {"bar": "met", "least_change_taken_as_resolved": "10%"}, "Young's modulus": {"bar": "missed, with an error in a change of 20%, against a bar of 13% and 44% for predicting no change", "least_change_taken_as_resolved": "22%"}, "refractive index": {"bar": "missed, with an error in a change of 11%, against a bar of 3.5% and 22% for predicting no change", "least_change_taken_as_resolved": "13%"}, "mean bond length": {"bar": "missed, with an error in a change of 2.7% among films, against a bar of 2% and 22% for predicting no change", "least_change_taken_as_resolved": "4%"}, "mean coordination number": {"bar": "missed, with an error in a change of 13% (15% among films), against a bar of 10% and 69% for predicting no change", "least_change_taken_as_resolved": "17%"}}, "failed": {"Tauc gap, between like materials": "an error in a change of 29%, against a bar of 9% and 24% for predicting no change"}}, "remarks": ["Tauc's line is fitted to the cells' mean r²SCAN spectrum of independent electrons, raised by that much, where α is 100,000 to 400,000 cm⁻¹."], "density_g_per_cm3": {"mean": 4.871, "standard_error": 0.034, "cells": 6}, "youngs_modulus_gpa": {"mean": 16.668, "standard_error": 0.704, "cells": 6}, "refractive_index": {"mean": 3.115, "standard_error": 0.041, "cells": 4}, "static_dielectric_constant": {"mean": 18.389, "standard_error": 1.528, "cells": 4}, "tauc_gap_ev": {"mean": 1.382, "standard_error": 0.059, "cells": 4}, "mean_coordination": {"mean": 2.507, "standard_error": 0.033, "cells": 6}, "mean_bond_length_angstrom": {"mean": 2.557, "standard_error": 0.002, "cells": 6}, "formation_energy_ev_per_atom": {"mean": -0.12, "standard_error": 0.002, "cells": 6}, "reuss_lower_bound_on_youngs_modulus_gpa": 14.454, "neighbours": {"As": {"As": {"number": 0.426, "median_distance_angstrom": 2.536}, "Sb": {"number": 0.083, "median_distance_angstrom": 2.754}, "Se": {"number": 2.537, "median_distance_angstrom": 2.426}}, "Sb": {"As": {"number": 0.062, "median_distance_angstrom": 2.754}, "Se": {"number": 3.076, "median_distance_angstrom": 2.635}}, "Se": {"As": {"number": 0.787, "median_distance_angstrom": 2.426}, "Sb": {"number": 1.273, "median_distance_angstrom": 2.635}}}, "spectrum": {"note": "Near and below the gap it includes the defect states that so fast a quench leaves.", "photon_energy_ev": [0.4, 0.9, 1.4, 1.9, 2.4, 2.9, 3.4, 3.9, 4.4], "epsilon_2": [0.0, 0.151, 0.343, 2.916, 6.885, 10.001, 12.048, 12.49, 11.896]}, "notes_on_the_results": {"remarks": ["HSE06's highest filled and lowest empty levels at Γ, which may be a defect's, lie 0.90, 1.70, 1.61, 1.53 eV apart in the cells. It puts the six levels on each side of the gap 0.42 eV further apart, on average, than r²SCAN does.", "The cells' own indices are 3.209, 3.010, 3.100, 3.140, and those cells' mean density is 4.847 g/cm³."]}, "run_times": ["melt and quench on a learned NEP in LAMMPS, and an anneal on PET-MAD-S 1.6, 6 runs (100 atoms): 737 to 1,560 s each on 4 vCPUs (AMD EPYC, Intel Xeon).", "r²SCAN+rVV10 relaxation in VASP, 6 runs (100 atoms): 633 to 2,528 s each on 16 vCPUs (AMD EPYC, Intel Xeon).", "r²SCAN response to a field in VASP, 4 runs (100 atoms): 945 to 2,814 s each on 16 vCPUs (AMD EPYC, Intel Xeon).", "r²SCAN+rVV10 force constants in VASP, 4 runs (100 atoms): 408 to 772 s each on 16 vCPUs (AMD EPYC, Intel Xeon).", "r²SCAN+rVV10 elastic constants in VASP, 6 runs (100 atoms): 617 to 832 s each on 16 vCPUs (AMD EPYC, Intel Xeon).", "HSE06 levels in VASP, 4 runs (100 atoms): 166 to 289 s each on 16 vCPUs (AMD EPYC, Intel Xeon).", "r²SCAN optical spectrum in VASP, 4 runs (100 atoms): 345 to 488 s each on 16 vCPUs (AMD EPYC, Intel Xeon)."]}